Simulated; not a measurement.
{"formula": "CuAuSe2S2", "space_group": "P2_1/m", "property": "Mössbauer parameters", "of": {"nucleus": "197Au"}, "method": {"name": "r²SCAN", "program": "dft", "known_error": "Those of linear gold(I) were 11 to 38% too small, and those of square-planar gold(III) up to 1.9 mm/s off, most of all where the measured one is near zero."}, "notes": ["Spin–orbit coupling is left out, which can move the gradients at and beside Au. In our tests it moved some heavy elements' by next to nothing, and Bi's in Bi₂Se₃ by over half.", "The remaining notes are on the crystal's structure and ground state.", "r²SCAN puts Cu's and Ag's filled d levels too high, so such a compound's gap is typically 0.6 to 1.1 eV too narrow, and can close."], "structure": {"cell": {"a": 4.584, "b": 7.113, "c": 7.873, "beta": 95.37}, "sites": [["Cu", "2e", 0.4249, 0.25, 0.3393], ["Au", "2a", 0, 0, 0], ["Se", "2e", 0.5681, 0.25, 0.6413], ["Se", "2e", 0.649, 0.25, 0.0731], ["S", "4f", 0.1209, 0.5072, 0.3014]], "relaxed_in": "r²SCAN", "starting_structure": "a calculated one from the Open Quantum Materials Database"}, "values": {"sites": {"Au": {"isomer_shift_mm_per_s": null, "quadrupole_splitting_mm_per_s": 2.42, "Vzz_1e21_V_per_m2": 22.7, "asymmetry": 0.16, "Vzz_axis": "at 89° to its shortest bond (to S)"}}}, "ground_state": {"method": "r²SCAN", "program": "dft", "energy_above_hull_meV_per_atom": 49, "magnetic_order": "none"}, "notes_on_the_results": {"notes": ["The parameters are for atoms at rest. Velocities are for the γ ray of 77.3 keV. The splitting has the sign of eQVzz, for the ground level's tabulated quadrupole moment Q of +547 mb (Stone, IAEA, INDC(NDS)-0833, 2021).", "At Au the isomer shift comes out as +1.84 mm/s.", "By Löwdin's projections in the DFT code, Au's d orbitals hold 9.44 electrons, and dxy + dx²−y² − (dxz + dyz)/2 − dz² is −0.38, with z along the axis of Vzz. These counts move charge from anions to cations, so they compare only between sites with like neighbours, and to about 0.03 electron. A positive imbalance makes Vzz more positive, but uneven p orbitals, which aren't counted, often outweigh it.", "The isomer shift is against a source in Pt, from the density at the nucleus by a straight line that is fitted to the measured shifts of 12 sites. It misses those by nearly a fifth of their range, so the shift isn't given as a value."]}, "run_times": {"this_property": ["r²SCAN single point with electric field gradients (12 atoms, 160 k-points): 61 s on 4 vCPUs (Intel Xeon).", "r²SCAN single point (12 atoms, 160 k-points): 40 s on 4 vCPUs (AMD EPYC).", "Together these used 6.7 vCPU-minutes."]}}